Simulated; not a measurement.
{"formula": "Ti2Pd4Au3", "space_group": "C2/m", "property": "orbital make-up of the electronic states", "method": {"name": "r²SCAN, with Löwdin's projections of the states", "program": "our DFT code", "known_error": "In our tests on 61 crystals, our DFT code and VASP agreed within 0.05 eV on a centre and 1 point on a share nine times in ten, but another choice of orbitals often changes a share by 10 to 60% of itself, and typically moves a centre by 0.1 eV, or by 0.3 for an early metal's d and 0.7 for a metal's p."}, "notes": ["Our DFT code projects the states on free atoms' orbitals, made orthogonal by Löwdin's method, and our own script averages over energy, so counts and shares are approximate.", "A shell's centre is the mean energy of the middle 80% of its filled states, over all its element's atoms, and its marks are the means around their 10% and 90% points. Its count includes its share of the bonds, so a formally empty shell has one too.", "Energies are from the Fermi level, and states are counted down to −12 eV, or −17 for Ti 3d. A shell may have gaps between its marks, so its centre is a mean and needn't be a level. Weight in a distant band can pull a mark far out, and the centre too.", "Densities of states are of both spins, and are converged to about 5%, except beside narrow peaks and in dips. Those at the Fermi level are averaged over about 0.1 eV, so beside a steep edge they take in its tail.", "The rest of the states lies in shells that aren't named, such as most elements' outer s, or in no orbital, as between the atoms. Most metals' empty p shells aren't projected on, so their neighbours' counts and shares take in part of that weight.", "These states are calculated without spin–orbit coupling, which would split Au 5d."], "structure": {"cell": {"a": 8.873, "b": 3.928, "c": 8.485, "beta": 107.59}, "sites": [["Ti", "4i", 0.3302, 0, 0.7781], ["Pd", "4i", 0.0021, 0, 0.3238], ["Pd", "4i", 0.3318, 0, 0.1081], ["Au", "2a", 0, 0, 0], ["Au", "4i", 0.3324, 0, 0.4401]], "relaxed_in": "r²SCAN", "starting_structure": "a calculated one from the Alexandria database"}, "values": {"filled_shells": {"Ti 3d": {"electrons_per_atom": 2.7, "centre_eV": -2.24, "lower_mark_eV": -5.7, "upper_mark_eV": -0.2}, "Pd 4d": {"electrons_per_atom": 9.3, "centre_eV": -3.05, "lower_mark_eV": -5.4, "upper_mark_eV": -1.4}, "Au 5d": {"electrons_per_atom": 9.6, "centre_eV": -4.9, "lower_mark_eV": -6.2, "upper_mark_eV": -2.3}}, "states_at_the_fermi_level_per_eV_per_atom": 0.53, "mean_states_per_eV_per_atom_in_ranges_from_the_fermi_level": {"−1.5 to 0 eV": 0.67, "−0.3 to 0 eV": 0.55, "0 to 0.3 eV": 0.48, "0 to 1.5 eV": 0.9}, "shares_at_the_fermi_level_percent": {"Ti 3d": 49, "Pd 4d": 17, "Au 5d": 6, "the rest": 29}, "states_at_the_fermi_level_per_eV_per_atom_of_its_element": {"Ti 3d": 1.16, "Pd 4d": 0.2, "Au 5d": 0.09}}, "ground_state": {"method": "r²SCAN", "program": "our DFT code", "energy_above_hull_meV_per_atom": 0, "magnetic_order": "none"}, "notes_on_the_results": {"notes": ["Within 1.5 eV of the Fermi level the density of states, per eV and atom and averaged over about 0.1 eV, is highest (1.82) at +1.20 eV. Within 1.5 eV of the Fermi level it is lowest (0.39) at +0.45 eV."]}, "run_times": {"this_property": ["Our DFT code, r²SCAN single point with density of states (9 atoms, 500 k-points, 2,592-point k-mesh for the density of states): 35 s on 16 vCPUs (AMD EPYC)."]}}